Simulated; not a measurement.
{"formula": "C19H25NO8", "space_group": "P1", "property": "band gap under pressure", "method": {"name": "r²SCAN+rVV10, from cells of slightly less and more volume with the shape and atoms relaxed, at 0 K", "program": "dft", "known_error": "In our tests of r²SCAN on nine mostly stiff crystals without moments, the gap's dE/d ln V was on average 1.0 eV from the measured one and its dE/dP 7 meV per GPa, though a soft crystal's error per GPa can be many times that."}, "notes": ["Its molecules, chains or layers are only weakly bound to one another, so the modulus, and any slope per GPa, is rough.", "The remaining notes are on the crystal's structure and ground state.", "In a crystal of molecules, the gap in r²SCAN+rVV10 was typically 35 to 45% narrower than by G₀W₀ in our tests."], "caution": "Some of these results are doubtful; see the notes after them.", "values": {"gap_slope_with_pressure_meV_per_GPa": -89.4, "gap_slope_with_log_volume_eV": 0.96, "least_direct_gap_slope_with_log_volume_eV": 0.9, "hydrostatic_bulk_modulus_GPa": 10.7}, "structure": {"cell": {"a": 5.02, "b": 9.727, "c": 9.954, "alpha": 84.44, "beta": 77.35, "gamma": 88.75}, "sites": [["C", "1a", 0, 0, 0], ["C", "1a", -0.0089, 0.4732, 0.7015], ["C", "1a", 0.0118, 0.7809, 0.3247], ["C", "1a", 0.1334, 0.7497, 0.645], ["C", "1a", 0.1728, 0.5278, 0.7697], ["C", "1a", 0.1509, 0.1845, 0.2882], ["C", "1a", 0.2427, 0.6668, 0.742], ["C", "1a", 0.2234, 0.5542, 0.2914], ["C", "1a", 0.3372, 0.3078, 0.277], ["C", "1a", 0.4225, 0.7332, 0.8167], ["C", "1a", 0.4741, 0.2958, 0.3994], ["C", "1a", 0.5378, 0.3218, 0.1378], ["C", "1a", 0.6694, 0.7069, 0.9916], ["C", "1a", 0.643, 0.1427, 0.7137], ["C", "1a", 0.8381, 0.7869, 0.4715], ["C", "1a", 0.8809, 0.557, 0.6053], ["C", "1a", 0.905, 0.8856, 0.2246], ["C", "1a", 0.9165, 0.3257, 0.739], ["C", "1a", 0.9523, 0.6962, 0.5757], ["H", "1a", 0.0529, 0.1, 0.0267], ["H", "1a", 0.0175, 0.1704, 0.3911], ["H", "1a", 0.1247, 0.9792, 0.9005], ["H", "1a", 0.0231, 0.1991, 0.2127], ["H", "1a", 0.1893, 0.8581, 0.6259], ["H", "1a", 0.2241, 0.8086, 0.3205], ["H", "1a", 0.2541, 0.4617, 0.8449], ["H", "1a", 0.2761, 0.0921, 0.2703], ["H", "1a", 0.324, 0.3108, 0.4944], ["H", "1a", 0.4284, 0.3416, 0.0543], ["H", "1a", 0.5434, 0.77, 1.0658], ["H", "1a", 0.6402, 0.3687, 0.3877], ["H", "1a", 0.5562, 0.1913, 0.4088], ["H", "1a", 0.4908, 0.1248, 0.655], ["H", "1a", 0.5543, 0.1264, 0.8239], ["H", "1a", 0.6309, 0.7549, 0.4712], ["H", "1a", 0.7583, 0.621, 0.0446], ["H", "1a", 0.6838, 0.4048, 0.1315], ["H", "1a", 0.6504, 0.2253, 0.1235], ["H", "1a", 0.7353, 0.5139, 0.5549], ["H", "1a", 0.8269, 0.7698, 0.9221], ["H", "1a", 0.7835, 0.9974, 0.9997], ["H", "1a", 0.8271, 0.8938, 0.4971], ["H", "1a", 0.8176, 0.0741, 0.6884], ["H", "1a", 0.8303, 0.6016, 0.2829], ["O", "1a", 0.0168, 0.2497, 0.8187], ["O", "1a", 0.067, 0.8929, 0.0987], ["O", "1a", 0.1445, 0.4255, 0.2827], ["O", "1a", 0.4901, 0.8538, 0.7933], ["O", "1a", 0.4475, 0.5887, 0.3065], ["O", "1a", 0.5, 0.6464, 0.9136], ["O", "1a", 0.7027, 0.9557, 0.2563], ["O", "1a", 0.7259, 0.2846, 0.6763], ["N", "1a", 0.0155, 0.6435, 0.2801]], "relaxed_in": "r²SCAN+rVV10", "starting_structure": "a measured one from the Crystallography Open Database"}, "ground_state": {"method": "r²SCAN+rVV10", "program": "dft", "energy_above_hull_meV_per_atom": 170, "band_gap_eV": 3.4, "magnetic_order": "none"}, "notes_on_the_results": {"notes": ["With 2% less and more volume (steps of 0.02 in ln V), and the shape and atoms relaxed, the pressure changes by +0.24 and −0.19 GPa, which is a bulk modulus of 10.7 GPa. Each 1% of volume changes a by 0.18%, b by 0.27% and c by 0.56%, and the angles too.", "The r²SCAN+rVV10 gap changes by −20 meV when squeezed and by +19 meV when stretched, so dE/d ln V is 0.96 eV and dE/dP is −89.4 meV per GPa.", "The least direct gap changes by −19 meV when squeezed and by +17 meV when stretched, so its dE/d ln V is 0.90 eV and its dE/dP is −84.0 meV per GPa.", "A slope of under 1 eV in the volume is within the method's error, so even its sign is unsure.", "The remaining notes are on the crystal's structure and ground state.", "The crystal's relaxation moved far from the starting structure.", "Its volume ends 9% smaller and its cell's c ends 7% shorter than in the measured structure from which it began. The calculation leaves out thermal and zero-point expansion."]}, "run_times": {"this_property": ["r²SCAN+rVV10 relaxation in a fixed cell, 11 runs (53 atoms, 84 k-points): from 19 s (1 step) to 4.6 min (10 steps) on 16 vCPUs, summing to 22 min.", "r²SCAN+rVV10 single point with band energies, 3 runs (53 atoms, bands at 41 k-points): from 10 s (20 k-points) to 33 s (24 k-points) on 16 vCPUs, summing to 65 s.", "Together these used 6.2 vCPU-hours."]}}